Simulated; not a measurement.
{"formula": "Sr4CaMg5", "space_group": "P4/mmm", "property": "optical response and colour of a metal", "method": {"name": "r²SCAN", "program": "dft", "known_error": "In our tests on 21 metals, its reflectance near 633 nm missed the measured one by 4 percentage points in the median, but by 19 to 28 in copper, TiN and AuAl₂, and in an earlier test by 38 in VN."}, "notes": ["The spectrum is that of independent particles, without local fields or spin–orbit coupling. The free electrons' damping isn't calculated, but taken as 0.1 eV. The transitions between bands are smeared by 0.1 eV, and their lifetimes, which would smooth peaks and dips, are left out.", "A reflectance is a flat surface's at normal incidence, and the colour is that of its mirror reflection in daylight. They and ε are means over polarisations. The film is free-standing and has that mean ε, and the sunlight is AM1.5G. The sphere is far smaller than the wavelength, and a value for a range is a mean over photon energy. The dip is the lowest clear local minimum from 390 to 750 nm, and its place is only rough.", "The lowest plasmon is taken as the first energy at which ε₁ rises through zero with an ε₂ under 2, or under 5 if that zero is sharp. The strongest peak of energy loss can lie far higher. Over 8 eV ε₁ often grazes zero, so the plasmon can be many eV wide, and another zero could have counted. Its energy hasn't been tested against measurement."], "values": {"unscreened_plasma_energy_of_free_electrons_eV": 4.64, "least_unscreened_plasma_energy_over_polarisations_eV": 4.54, "polarisation_of_plasmon_and_onset": "none, as they are those of the mean ε", "lowest_plasmon_eV": 9.31, "interband_onset_eV": null, "reflectance_percent": {"450 nm": 58, "550 nm": 61, "633 nm": 55, "650 nm": 54}, "permittivity_at_633_nm": {"ε1": -4.8, "ε2": 11}, "dip_in_reflectance": {"wavelength_nm": 690, "reflectance_percent": 53}, "interband_ε2": {"0.5 eV": 46, "0.75 eV": 16, "1 eV": 12, "1.25 eV": 8.9, "1.5 eV": 8.1, "2 eV": 11, "3 eV": 4.5, "5 eV": 1.5}, "plasmonic_quality_−ε1/ε2_at_633_nm": 0.42, "colour_CIELAB": {"L*": 82, "a*": -5, "b*": 1, "C*": 5}, "sunlight_absorbed_by_an_opaque_piece_percent": 34, "daylight_through_a_10_nm_film_percent": 38, "width_of_hyperbolic_range_eV": 0.0, "absorption_of_a_small_sphere_in_water_um2_per_um3": {"400 to 700 nm": 35, "700 to 1350 nm": 9.7}, "mean_interband_ε2_from_800_to_2500_nm": 15}, "structure": {"cell": {"a": 4.143, "c": 20.873}, "sites": [["Sr", "2g", 0, 0, 0.1927], ["Sr", "2g", 0, 0, 0.3974], ["Ca", "1a", 0, 0, 0], ["Mg", "1d", 0.5, 0.5, 0.5], ["Mg", "2h", 0.5, 0.5, 0.0876], ["Mg", "2h", 0.5, 0.5, 0.2954]], "relaxed_in": "r²SCAN", "starting_structure": "a calculated one from the Alexandria database"}, "ground_state": {"method": "r²SCAN", "program": "dft", "energy_above_hull_meV_per_atom": 38, "magnetic_order": "none"}, "notes_on_the_results": {"notes": ["The free electrons' plasma energy is 4.64 eV (4.7 across c and 4.5 along c). With the transitions between bands, the lowest plasmon lies at 9.31 eV, where the mean ε₁ rises through zero and ε₂, with the free electrons' part, is 0.21.", "Up to 8 eV, the mean ε₂ of the transitions between bands has a local peak of 11 at 2.0 eV. It is already over 1 at 0.3 eV, the lowest energy that is looked at, so no onset is given. A clear window, in which it stays under 1 just above the plasmon, is looked for only where the plasmon lies under 5 eV.", "Between 0.5 and 5 eV, a small sphere of it in water absorbs with its most prominent peak at 4.28 eV, where its cross-section for each volume is 207 μm² per μm³ and ε is −2.8 + 1.9i. The sphere's plasmon needs ε₁ near −3.5 and a small ε₂."]}, "run_times": {"this_property": ["r²SCAN single point with independent-particle optics (10 atoms, 256 k-points, 128-point k-mesh for the optics, 175 bands, k·p interpolation between the k-points): 2.3 min on 4 vCPUs (AMD EPYC)."]}}